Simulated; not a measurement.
{"formula": "La3Cu2Ga", "space_group": "Cmmm", "property": "orbital make-up of the electronic states", "method": {"name": "r²SCAN, with Löwdin's projections of the states", "program": "our DFT code", "known_error": "In our tests on 61 crystals, our DFT code and VASP agreed within 0.05 eV on a centre and 1 point on a share nine times in ten, but another choice of orbitals often changes a share by 10 to 60% of itself, and typically moves a centre by 0.1 eV, or by 0.3 for an early metal's d and 0.7 for a metal's p."}, "notes": ["Our DFT code projects the states on free atoms' orbitals, made orthogonal by Löwdin's method, and our own script averages over energy, so counts and shares are approximate.", "A shell's centre is the mean energy of the middle 80% of its filled states, over all its element's atoms, and its marks are the means around their 10% and 90% points. Its count includes its share of the bonds, so a formally empty shell has one too.", "Energies are from the Fermi level, and states are counted down to −12 eV, or −17 for La 5d, Ga 4s and Ga 4p. A shell may have gaps between its marks, so its centre is a mean and needn't be a level. Weight in a distant band can pull a mark far out, and the centre too.", "Densities of states are of both spins, and are converged to about 5%, except beside narrow peaks and in dips. Those at the Fermi level are averaged over about 0.1 eV, so beside a steep edge they take in its tail.", "The rest of the states lies in shells that aren't named, such as most elements' outer s, or in no orbital, as between the atoms. Most metals' empty p shells aren't projected on, so their neighbours' counts and shares take in part of that weight.", "The d shell of La is wide enough to take in part of the neighbours' states, so its weight in the filled states and at the Fermi level can be too high.", "The f shell of La is empty in the free atom, so its count is mixed in from other states, and its weight in the filled states and at the Fermi level depends much on the projection."], "structure": {"cell": {"a": 5.226, "b": 15.581, "c": 3.702}, "sites": [["La", "2a", 0, 0, 0], ["La", "4i", 0, 0.3287, 0], ["Cu", "4j", 0, 0.1598, 0.5], ["Ga", "2c", 0.5, 0, 0.5]], "relaxed_in": "r²SCAN", "starting_structure": "a calculated one from the Alexandria database"}, "values": {"filled_shells": {"La 5d": {"electrons_per_atom": 2.3, "centre_eV": -1.88, "lower_mark_eV": -4.4, "upper_mark_eV": -0.2}, "La 4f": {"electrons_per_atom": 0.2, "centre_eV": -1.32, "lower_mark_eV": -3.3, "upper_mark_eV": -0.2}, "Cu 3d": {"electrons_per_atom": 9.7, "centre_eV": -3.01, "lower_mark_eV": -3.3, "upper_mark_eV": -2.7}, "Ga 4s": {"electrons_per_atom": 1.2, "centre_eV": -6.03, "lower_mark_eV": -6.7, "upper_mark_eV": -4.0}, "Ga 4p": {"electrons_per_atom": 2.0, "centre_eV": -1.53, "lower_mark_eV": -3.4, "upper_mark_eV": -0.5}}, "states_at_the_fermi_level_per_eV_per_atom": 0.85, "mean_states_per_eV_per_atom_in_ranges_from_the_fermi_level": {"−1.5 to 0 eV": 0.71, "−0.3 to 0 eV": 0.73, "0 to 0.3 eV": 1.19, "0 to 1.5 eV": 1.11}, "shares_at_the_fermi_level_percent": {"La 5d": 67, "Ga 4p": 8, "La 4f": 7, "Cu 3d": 6, "Ga 4s": 1, "the rest": 11}, "states_at_the_fermi_level_per_eV_per_atom_of_its_element": {"La 5d": 1.15, "La 4f": 0.11, "Cu 3d": 0.16, "Ga 4s": 0.037, "Ga 4p": 0.42}}, "ground_state": {"method": "r²SCAN", "program": "our DFT code", "energy_above_hull_meV_per_atom": 77, "magnetic_order": "none"}, "notes_on_the_results": {"notes": ["Within 1.5 eV of the Fermi level the density of states, per eV and atom and averaged over about 0.1 eV, is highest (1.80) at +1.35 eV. Within 1.5 eV of the Fermi level it is lowest (0.56) at +0.65 eV."]}, "run_times": {"this_property": ["Our DFT code, r²SCAN single point with density of states (6 atoms, 490 k-points, 3,042-point k-mesh for the density of states): 25 s on 16 vCPUs (AMD EPYC)."]}}